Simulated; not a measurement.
{"formula": "AgRu2(P2O7)2", "space_group": "P-1", "property": "Bader charges", "method": {"name": "r²SCAN, with Bader's analysis of the density", "program": "our DFT code", "known_error": "In our tests on over 100 crystals, our DFT code's and VASP's mean charges of an element differed by 0.01 e in the median, and by about 0.3 e at most, in perchlorates, where our DFT code's match a calculation with all the electrons."}, "notes": ["Sites are numbered by element in the order of the structure's list, and are given only where an element's atoms differ by 0.05 e or more.", "A Bader charge is not an oxidation state: in a salt it's usually smaller, and in an alloy it also counts how the atoms share the space.", "Our own script averages the atoms' charges, and gives any maximum of the density on a bond between two like atoms of a non-metal or metalloid to those atoms.", "Electrons between the atoms, as in an electride, count as an atom's unless the density has a maximum there.", "The remaining notes are on the crystal's structure and ground state.", "Without a U, r²SCAN can turn an insulating oxide or halide with moments into a metal.", "r²SCAN can give a metal moments that are too large, or that the real one lacks, and can choose the wrong order."], "caution": "The crystal's structure or ground state is in some doubt; see the notes after the results.", "structure": {"cell": {"a": 4.803, "b": 6.995, "c": 8.002, "alpha": 91.08, "beta": 92.59, "gamma": 105.76}, "sites": [["Ag", "1a", 0, 0, 0], ["Ru", "1b", 0, 0, 0.5], ["Ru", "1e", 0.5, 0.5, 0], ["P", "2i", 0.0216, 0.6267, 0.7547], ["P", "2i", 0.3821, 0.7643, 0.3016], ["O", "2i", 0.1343, 0.3265, 0.0913], ["O", "2i", 0.1183, 0.8035, 0.6475], ["O", "2i", 0.184, 0.9024, 0.3047], ["O", "2i", 0.2038, 0.5453, 0.3524], ["O", "2i", 0.2787, 0.5482, 0.801], ["O", "2i", 0.3722, 0.1904, 0.5652], ["O", "2i", 0.4707, 0.7526, 0.1212]], "relaxed_in": "r²SCAN", "starting_structure": "a calculated one from the Open Quantum Materials Database"}, "values": {"mean_charges_e": {"Ag": 0.77, "Ru": 1.9, "P": 3.88, "O": -1.43}, "charges_of_unlike_sites_e": {"Ru1": 1.94, "Ru2": 1.85, "O1": -1.4, "O2": -1.44, "O3": -1.4, "O4": -1.59, "O5": -1.4, "O6": -1.39, "O7": -1.42}, "mean_basin_volumes_Å3": {"Ag": 21.4, "Ru": 11.1, "P": 2.8, "O": 14.5}}, "ground_state": {"method": "r²SCAN", "program": "our DFT code", "energy_above_hull_meV_per_atom": 0, "magnetic_order": "ferromagnetic"}, "notes_on_the_results": {"notes": ["The remaining notes are on the crystal's structure and ground state.", "The ground state leaves out spin–orbit coupling, which is strong on Ru, and can change or remove the moments, and with them the order and any gap."]}, "run_times": {"this_property": ["Our DFT code, r²SCAN single point with Bader charges (21 atoms, 384 k-points, spin-polarised): 84 s on 16 vCPUs (AMD EPYC)."]}}